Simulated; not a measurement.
{"formula": "Pb5Ge3O11", "space_group": "P3", "property": "relaxed structure and ground state", "method": {"name": "BLYP", "program": "dft", "in_general": "The crystal is relaxed with density functional theory in a plane-wave PAW code, using BLYP, a GGA functional, with spin. DFT starts from a learned potential's guess (PET-MAD or PET-OMat) where that lies near the starting structure, and from the starting structure too where the guess goes far. A few collinear magnetic orders are tried wherever a moment survives, and the relaxation keeps the starting symmetry unless such an order lowers it. All this is at 0 K, for perfectly ordered crystals, without zero-point energy, spin–orbit coupling, a Hubbard U or long-range dispersion forces.", "caveats": ["Spin–orbit coupling, which is left out, may narrow this gap. In our tests on 186 insulators with lead, pooled over methods from PBE and r²SCAN to hybrids and G₀W₀, it took 0.3 eV off the gap in the median, and up to 1.4."]}, "values": {"volume_Å3_per_atom": 19.24, "density_g_per_cm3": 6.49, "formation_energy_eV_per_atom": -1.481, "band_gap_eV": 2.63, "least_direct_gap_eV": 2.63, "magnetic_order": "none"}, "structure": {"cell": {"a": 10.641, "c": 11.186}, "sites": [["Pb", "1a", 0, 0, 0], ["Pb", "1a", 0, 0, 0.321], ["Pb", "1a", 0, 0, 0.6351], ["Pb", "1b", "1/3", "2/3", 0.3374], ["Pb", "1b", "1/3", "2/3", 0.6763], ["Pb", "1b", "1/3", "2/3", 0.9926], ["Pb", "3d", 0.3899, 0.0513, 0.513], ["Pb", "3d", 0.3985, 0.0678, 0.1353], ["Pb", "3d", 0.3997, 0.3318, 0.857], ["Ge", "3d", 0.0538, 0.7141, 0.1693], ["Ge", "3d", 0.0518, 0.3251, 0.8299], ["Ge", "3d", 0.0598, 0.7062, 0.4681], ["O", "3d", 0.0261, 0.6253, 0.3161], ["O", "3d", 0.0857, 0.8433, 0.8713], ["O", "3d", 0.1554, 0.5195, 0.8308], ["O", "3d", 0.1801, 0.4259, 0.1475], ["O", "3d", 0.1693, 0.1662, 0.4807], ["O", "3d", 0.1908, 0.1477, 0.1613], ["O", "3d", 0.2036, 0.4599, 0.4782], ["O", "3d", 0.2831, 0.0336, 0.691], ["O", "3d", 0.3612, 0.0954, 0.9361], ["O", "3d", 0.4323, 0.412, 0.0638], ["O", "3d", 0.4385, 0.4195, 0.5715]], "relaxed_in": "BLYP", "starting_structure": "a measured one from the Crystallography Open Database", "before_relaxation": {"space_group": "P3", "cell": {"a": 10.229, "c": 10.663}, "sites": [["Pb", "1a", 0, 0, 0], ["Pb", "1a", 0, 0, 0.3237], ["Pb", "1a", 0, 0, 0.6526], ["Pb", "1b", "1/3", "2/3", 0.3255], ["Pb", "1b", "1/3", "2/3", 0.6631], ["Pb", "1b", "1/3", "2/3", 0.9866], ["Pb", "3d", 0.3967, 0.0619, 0.5056], ["Pb", "3d", 0.4098, 0.0801, 0.1395], ["Pb", "3d", 0.4155, 0.3394, 0.8396], ["Ge", "3d", 0.0526, 0.715, 0.1665], ["Ge", "3d", 0.0536, 0.3258, 0.8255], ["Ge", "3d", 0.0627, 0.7098, 0.4707], ["O", "3d", 0.0218, 0.6218, 0.3171], ["O", "3d", 0.0808, 0.8297, 0.8602], ["O", "3d", 0.1507, 0.5223, 0.8276], ["O", "3d", 0.1659, 0.4175, 0.1643], ["O", "3d", 0.1685, 0.1623, 0.491], ["O", "3d", 0.1873, 0.1429, 0.1617], ["O", "3d", 0.1933, 0.4562, 0.4816], ["O", "3d", 0.2938, 0.0454, 0.6898], ["O", "3d", 0.3482, 0.0913, 0.9431], ["O", "3d", 0.425, 0.4213, 0.0585], ["O", "3d", 0.4408, 0.4292, 0.5841]]}}, "measured": ["Measured at 298 K: a = 10.229 Å and c = 10.663 Å (Baikie et al., Acta Crystallographica B, 2010; COD 2104666). The relaxed volume is 13.5% larger. In the measured cell, the relaxed fractional coordinates put every atom within 0.24 Å of its measured place."], "notes_on_the_results": {"notes": ["Relaxed Pb₅Ge₃O₁₁: space group P3, 57 atoms in the primitive cell, 19.24 Å³ per atom, 6.49 g/cm³", "Neighbours: Pb1 has 6 O (3 at 2.58 and 3 at 2.68 Å). Pb2 has 6 O (3 at 2.53 and 3 at 2.57 Å) [PbO₆ trigonal prism]. Pb3, Pb5 and Pb6 have 6 O (3 at 2.46 to 2.52 and 3 at 2.84 to 2.94 Å) [more O from 3.48 Å]. Pb4 has 3 O at 2.49 Å [PbO₃ trigonal pyramid]. Pb7 has 3 O (1 at 2.25, 1 at 2.31 and 1 at 2.38 Å) [PbO₃ trigonal pyramid]. Pb8 has 4 O (2 at 2.31, 1 at 2.44 and 1 at 2.75 Å) [PbO₄, all to one side, with angles of 81 to 166°]. Pb9 has 4 O (3 at 2.27 to 2.50 and 1 at 2.92 Å) [PbO₄, all to one side, with angles of 78 to 164°; 2 more O at 3.29 to 3.34 Å]. Ge1, Ge2 and Ge3 have 4 O at 1.76 to 1.86 Å [GeO₄ tetrahedron, angles 102 to 116°]. O1 has 2 Ge at 1.84 and 1.86 Å (129° apart). O2, O4 and O8 have 1 Ge at 1.78 to 1.79 Å and 2 Pb (1 at 2.25 to 2.31 and 1 at 2.68 to 2.92 Å). O3 and O7 have 1 Ge at 1.79 to 1.82 Å and 3 Pb (2 at 2.38 to 2.52 and 1 at 2.92 to 2.94 Å). O5, O9 and O10 have 1 Ge at 1.76 to 1.81 Å and 2 Pb at 2.31 to 2.53 Å. O6 has 1 Ge at 1.77 Å and 3 Pb (1 at 2.57, 1 at 2.58 and 1 at 2.75 Å). O11 has 1 Ge at 1.77 Å and 1 Pb at 2.31 Å (Ge–O–Pb 118°). The shortest Ge–Ge distance is 3.34 Å, Pb–Ge 3.47 Å and Pb–Pb 3.51 Å.", "Formation energy: −1.481 eV per atom, from fcc Pb (space group Fm-3m), Ge (space group Fd-3m) and O₂ molecules.", "Magnetism: no moments survive from a start with parallel spins.", "Band gap (BLYP): 2.63 eV, direct, at Γ. The valence bands are as high at A, to within 0.01 eV. The conduction bands are as low at a point near k = (0.25, 0, 0), to within 0.01 eV. Spin–orbit coupling, which is left out, may narrow this gap. In our tests on 186 insulators with lead, pooled over methods from PBE and r²SCAN to hybrids and G₀W₀, it took 0.3 eV off the gap in the median, and up to 1.4. Here k is in the reciprocal axes of the conventional cell."]}, "run_times": {"this_calculation": ["The learned potential PET-MAD, first guess at the structure, which DFT may not use (57 atoms): 19 s on 4 vCPUs (Intel Xeon).", "BLYP single point (57 atoms, 12 k-points, spin-polarised): 16 s on 16 vCPUs (AMD EPYC).", "BLYP relaxation, 3 runs (57 atoms): from 20 s (12 k-points, 8 steps) to 30 s (4×4×4 k-mesh, 2 steps) on 16 vCPUs (AMD EPYC), summing to 72 s.", "BLYP single point with band energies, 2 runs (57 atoms, 12 k-points): 31 s (bands at 14 k-points) and 39 s (bands at 30 k-points) on 16 vCPUs (AMD EPYC).", "Together these used 43 vCPU-minutes."]}}